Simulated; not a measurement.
{"formula": "Cd3(AsO4)2", "space_group": "P2_1/c", "property": "self-trapping of a carrier as a small polaron", "of": {"carrier": "electron"}, "method": {"name": "r²SCAN supercell at one k-point, searched from several distortions in PBEsol, with the carrier's self-interaction avoided by taking its energy from an orbital of the distorted, neutral cell and its forces from a run with a twentieth of it", "program": "VASP 6.6.1, with our DFT code for the permittivities", "known_error": "In 34 cases in oxides and halides, of which only three were free holes, it agreed with measurement on whether a carrier traps itself."}, "notes": ["A starting distortion around a single atom was calculated for Cd, and for no other element.", "Only a few of the crystal's bonds and sites were distorted, so a trap elsewhere isn't ruled out.", "The remaining notes are on the crystal's structure and ground state.", "The gap of an oxide of Zn, Cd, In or tetravalent Sn in r²SCAN is often half the real one."], "values": {"trapping_energy_eV": 0.0}, "structure": {"cell": {"a": 9.283, "b": 12.048, "c": 6.634, "beta": 98.36}, "sites": [["Cd", "4e", 0.0513, 0.1165, 0.1557], ["Cd", "4e", 0.2817, 0.0809, 0.666], ["Cd", "4e", 0.356, 0.692, 0.6305], ["As", "4e", 0.082, 0.6366, 0.8922], ["As", "4e", 0.3931, 0.0877, 0.187], ["O", "4e", 0.0764, 0.2043, 0.5972], ["O", "4e", 0.0787, 0.5669, 0.6697], ["O", "4e", 0.1204, 0.5624, 0.1089], ["O", "4e", 0.2115, 0.7345, 0.8759], ["O", "4e", 0.2644, 0.0761, 0.9812], ["O", "4e", 0.2921, 0.1341, 0.3617], ["O", "4e", 0.47, 0.5383, 0.7518], ["O", "4e", 0.477, 0.6813, 0.3457]], "relaxed_in": "r²SCAN", "starting_structure": "a measured one from the Crystallography Open Database"}, "ground_state": {"method": "r²SCAN", "program": "our DFT code", "energy_above_hull_meV_per_atom": 0, "magnetic_order": "none"}, "notes_on_the_results": {"notes": ["The supercell has 104 atoms, and its images lie 10.6 Å apart. In that cell, at one mean-value k-point, away from Γ, VASP relaxed four starting distortions with PBEsol, in which none bound the electron, and then the likeliest of them with r²SCAN. In r²SCAN, at that k-point, the undistorted cell's lowest empty orbital is 48% on O, 41% on Cd and 11% on As, counting only what lies within spheres about the atoms, which would miss much of it if it is s-like.", "No self-trapped electron was found. From the likeliest starting structure it spread too far to count as localised in both functionals, even when the forces that it exerts on the atoms were artificially increased. So the trapping energy is given as 0. A large polaron, wider than the cell, isn't ruled out."]}, "run_times": {"this_property": ["Our DFT code, r²SCAN single point (52 atoms, 12 k-points): 28 s on 4 vCPUs (AMD EPYC).", "Our DFT code, r²SCAN DFPT Γ-point phonons, permittivity and Born charges with their ground state (52 atoms, 24 k-points, further k-points of its own for the field's response): 10 min on 16 vCPUs (AMD EPYC)."]}}